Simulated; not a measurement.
{"formula": "K3Sc2RhO6", "space_group": "C2/m", "property": "band gap", "method": {"name": "HSE06, without phonons or spin–orbit coupling, but for the values that name the coupling", "program": "dft", "known_error": "In our tests on 13 compounds of Ru, Rh or Os without moments, to which it gave under 2.3 eV, HSE06's gap was always wider than the measured one, by 0.35 eV on average."}, "notes": ["If this gap lies between the filled and the empty d levels of Rh, excitations within that shell can absorb light far below it.", "HSE06's band edges were sought on its k-mesh, at points where the ground state's bands lie at or near their edges, and where its own levels pointed to a narrower gap. So a place that symmetry doesn't fix is usually taken from those bands, and is only rough.", "Coordinates of k are in the reciprocal axes of the conventional cell."], "structure": {"cell": {"a": 5.499, "b": 9.518, "c": 6.328, "beta": 106.77}, "sites": [["K", "2a", 0, 0, 0], ["K", "4g", 0, 0.3368, 0], ["Sc", "4h", 0, 0.1669, 0.5], ["Rh", "2d", 0, 0.5, 0.5], ["O", "4i", 0.2274, 0, 0.6795], ["O", "8j", 0.2262, 0.3338, 0.6804]], "relaxed_in": "r²SCAN", "starting_structure": "a calculated one from the Alexandria database"}, "values": {"band_gap_eV": 3.94, "gap_type": "indirect", "valence_top_at": "zone-boundary point k = (0, 1, 0)", "conduction_bottom_at": "near k = (0.49, 0, −0.51)", "least_direct_gap_eV": 4.02, "least_direct_gap_at": "near k = (0.25, 0.61, 0.2)", "band_gap_with_spin_orbit_eV": 3.92}, "ground_state": {"method": "r²SCAN", "program": "dft", "energy_above_hull_meV_per_atom": 22, "band_gap_eV": 2.37, "magnetic_order": "none"}, "notes_on_the_results": {"notes": ["The gap with spin–orbit coupling is HSE06's, less the 0.02 eV that the coupling takes from the gap in r²SCAN on this structure."]}, "run_times": {"this_property": ["HSE06 single point with band energies (12 atoms, 63 k-points, bands at 10 k-points): 27 s on 16 vCPUs (Intel Xeon).", "r²SCAN+SOC single point with band energies (12 atoms, 63 k-points, with a search for the band edges over many further k-points): 22 s on 16 vCPUs (Intel Xeon).", "Together these used 13 vCPU-minutes.", "Of these, the runs added for a study of the band edges with spin–orbit coupling (methods run: r²SCAN+SOC) used 5.9 vCPU-minutes.", "A calculation may also rest on runs that weren't added for it."]}}